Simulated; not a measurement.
{"formula": "C14H8Cl3N3O5Pb", "space_group": "P-1", "property": "relaxed structure and formation energy", "method": {"name": "r²SCAN+rVV10", "program": "dft", "known_error": "On molecular and organic crystals with hydrogen in our tests, none with a Hubbard U, it put 14 formation energies 0.1 eV per atom below their measured enthalpies, and made volumes 5% too small, on average. Its competing phases and elements may have used any of our builds. Put on one zero, their energies agreed within 0.13 meV per atom in nine of ten, but about one magnetic run in fifty ended in another state."}, "notes": ["The values with spin–orbit coupling rest on a further run, with no atom moved. All the others leave it out.", "The hull is built from a list of measured and predicted phases of these elements, in the same method. Most of those were relaxed by a learned potential and then loosely by DFT, which in a few left the potential's cell as it was.", "Without spin–orbit coupling, which lowers free atoms of Tl, Pb, Bi and Po, the cohesive energy is too high.", "The formation energy leaves out zero-point energy, which matters with so much hydrogen.", "An organic compound can lie far above the hull and still keep, since its bonds change only over high barriers.", "The groups are judged by their atoms' distances, and leave out bonds to metals.", "A label such as C1 counts that element's sites, in the structure's order.", "The formation energy is relative to fcc Pb, graphite, O₂ molecules, N₂ molecules, H₂ molecules and Cl₂ molecules.", "Our list of phases has no other structure of this formula, so none was compared.", "The gap in r²SCAN+rVV10 is typically 20 to 30% too narrow, by our tests."], "values": {"formation_energy_eV_per_atom": -0.245, "energy_above_hull_meV_per_atom": 399, "cohesive_energy_eV_per_atom": 5.02, "band_gap_eV": 3.05, "gap_is_direct": true, "least_direct_gap_eV": 3.05, "density_g_per_cm3": 2.52, "volume_Å3_per_atom": 11.83, "magnetic_order": "none", "formation_energy_with_spin_orbit_eV_per_atom": -0.236, "band_gap_with_spin_orbit_eV": 3.02, "least_direct_gap_with_spin_orbit_eV": 3.02, "covalent_groups_of_non_metals_per_formula_unit": {"C12H8N2": 1, "C2Cl3O2": 1, "NO3": 1}, "dimensions_of_bonding": 1, "is_polar": false, "nearest_neighbours_Å": {"C–H": 1.08, "C–O": 1.23, "O–N": 1.25, "C–N": 1.32, "C–C": 1.36, "C–Cl": 1.77, "Pb–O": 2.42}, "neighbours": {"Pb": "5 O at 2.42 to 2.79 Å and 2 N at 2.55 and 2.58 Å [1 more N at 3.08 Å]", "C1 and C7": "1 H at 1.08 Å, 1 N at 1.32 to 1.33 Å and 1 C at 1.40 Å (N–C–C 123°)", "C2, C3, C9, C11, C12 and C13": "1 H at 1.08 to 1.09 Å and 2 C at 1.36 to 1.43 Å (C–C–C 119 to 121°)", "C4 and C6": "1 N at 1.35 Å and 2 C at 1.41 to 1.44 Å", "C5 and C10": "3 C at 1.41 to 1.43 Å", "C8": "2 O at 1.23 and 1.26 Å (129° apart) and 1 C at 1.58 Å", "C14": "1 C at 1.58 Å and 3 Cl (1 at 1.77, 1 at 1.78 and 1 at 1.80 Å)", "O1, O2 and O4": "1 N at 1.25 to 1.26 Å and 1 Pb at 2.60 to 2.79 Å (N–O–Pb 91 to 114°)", "O3": "1 C at 1.23 Å and 1 Pb at 2.72 Å (C–O–Pb 134°)", "O5": "1 C at 1.26 Å and 1 Pb at 2.42 Å (C–O–Pb 115°)", "N1 and N3": "2 C at 1.32 to 1.35 Å (119° apart) and 1 Pb at 2.55 to 2.58 Å", "N2": "3 O (2 at 1.25 and 1 at 1.26 Å)", "H1, H2, H3, H4, H5, H6, H7 and H8": "1 C at 1.08 to 1.09 Å", "Cl1, Cl2 and Cl3": "1 C at 1.77 to 1.80 Å"}, "lowest_mixture_of_other_formulas": [{"formula": "C", "share_of_atoms": 0.324}, {"formula": "NH4Cl", "space_group": "P-43m", "share_of_atoms": 0.294, "formation_energy_eV_per_atom": -0.706, "structure_is_from": "the Materials Project"}, {"formula": "C3H3O3N3", "space_group": "C2/c", "share_of_atoms": 0.157, "formation_energy_eV_per_atom": -0.711, "structure_is_from": "the Materials Project"}, {"formula": "CO2", "space_group": "Pa-3", "share_of_atoms": 0.118, "formation_energy_eV_per_atom": -1.384, "structure_is_from": "the Materials Project"}, {"formula": "Pb2(CO3)Cl2", "space_group": "P4/mbm", "share_of_atoms": 0.078, "formation_energy_eV_per_atom": -1.519, "structure_is_from": "the Materials Project"}, {"formula": "PbCl2", "space_group": "Pnma", "share_of_atoms": 0.029, "formation_energy_eV_per_atom": -1.464, "structure_is_from": "the Materials Project"}], "energy_above_that_mixture_meV_per_atom": 399}, "structure": {"cell": {"a": 8.486, "b": 9.647, "c": 11.251, "alpha": 109.59, "beta": 99.06, "gamma": 105.5}, "sites": [["Pb", "2i", 0.0103, 0.3157, 0.1278], ["C", "2i", 0.0131, 0.6833, 0.3201], ["C", "2i", 0.0567, 0.8273, 0.4258], ["C", "2i", 0.1524, 0.8498, 0.5456], ["C", "2i", 0.1618, 0.589, 0.4453], ["C", "2i", 0.2084, 0.7291, 0.5585], ["C", "2i", 0.2228, 0.4659, 0.4526], ["C", "2i", 0.2393, 0.221, 0.3493], ["C", "2i", 0.2747, 0.5765, 0.0785], ["C", "2i", 0.3105, 0.7448, 0.6792], ["C", "2i", 0.3267, 0.4872, 0.5733], ["C", "2i", 0.344, 0.2332, 0.4643], ["C", "2i", 0.3677, 0.628, 0.6863], ["C", "2i", 0.3899, 0.3672, 0.5759], ["C", "2i", 0.4246, 0.7385, 0.1331], ["O", "2i", 0.0253, 0.1453, 0.8777], ["O", "2i", 0.1377, 0.9631, 0.8464], ["O", "2i", 0.1716, 0.537, 0.9726], ["O", "2i", 0.1742, 0.1274, 0.0443], ["O", "2i", 0.2798, 0.5042, 0.1525], ["N", "2i", 0.0629, 0.5679, 0.3297], ["N", "2i", 0.112, 0.0781, 0.9219], ["N", "2i", 0.1824, 0.3344, 0.3431], ["H", "2i", 0.0151, 0.9178, 0.4096], ["H", "2i", 0.0622, 0.338, 0.7756], ["H", "2i", 0.1864, 0.9579, 0.6312], ["H", "2i", 0.2023, 0.117, 0.2596], ["H", "2i", 0.3434, 0.8532, 0.7641], ["H", "2i", 0.3901, 0.1385, 0.463], ["H", "2i", 0.4478, 0.6407, 0.7773], ["H", "2i", 0.4761, 0.3841, 0.6656], ["Cl", "2i", 0.382, 0.3008, 0.8594], ["Cl", "2i", 0.4108, 0.8474, 0.0353], ["Cl", "2i", 0.4184, 0.8535, 0.2939]], "relaxed_in": "r²SCAN+rVV10", "before_relaxation": {"source": "a measured one from the Crystallography Open Database", "space_group": "P-1", "cell": {"a": 8.885, "b": 9.747, "c": 11.157, "alpha": 109.43, "beta": 99.02, "gamma": 106.2}, "sites": [["Pb", "2i", 0.0264, 0.3219, 0.1197], ["C", "2i", 0.0074, 0.676, 0.3136], ["C", "2i", 0.0473, 0.8182, 0.4205], ["C", "2i", 0.1421, 0.8433, 0.5406], ["C", "2i", 0.1586, 0.589, 0.4403], ["C", "2i", 0.2023, 0.7275, 0.5538], ["C", "2i", 0.2198, 0.4687, 0.4475], ["C", "2i", 0.2343, 0.2258, 0.3442], ["C", "2i", 0.2796, 0.5824, 0.0894], ["C", "2i", 0.3037, 0.7453, 0.6749], ["C", "2i", 0.3205, 0.4908, 0.5688], ["C", "2i", 0.3356, 0.2399, 0.4606], ["C", "2i", 0.3606, 0.633, 0.683], ["C", "2i", 0.3803, 0.3727, 0.5725], ["C", "2i", 0.4201, 0.7446, 0.1404], ["O", "2i", 0.0454, 0.1386, 0.8679], ["O", "2i", 0.1385, 0.9509, 0.851], ["O", "2i", 0.1722, 0.5436, 0.9883], ["O", "2i", 0.1734, 0.1262, 0.0452], ["O", "2i", 0.2927, 0.5079, 0.1612], ["N", "2i", 0.0609, 0.565, 0.3223], ["N", "2i", 0.1188, 0.0712, 0.92], ["N", "2i", 0.1794, 0.3366, 0.336], ["H", "2i", 0.0091, 0.8964, 0.4098], ["H", "2i", 0.061, 0.3414, 0.7686], ["H", "2i", 0.1673, 0.9378, 0.6147], ["H", "2i", 0.2036, 0.1326, 0.2676], ["H", "2i", 0.3318, 0.8382, 0.7512], ["H", "2i", 0.3731, 0.158, 0.4619], ["H", "2i", 0.4277, 0.6478, 0.7648], ["H", "2i", 0.4508, 0.3849, 0.6517], ["Cl", "2i", 0.3933, 0.2869, 0.8608], ["Cl", "2i", 0.3925, 0.8523, 0.0448], ["Cl", "2i", 0.4253, 0.8557, 0.3061]]}}, "measured": ["Measured at 100 K: a = 8.885 Å, b = 9.747 Å, c = 11.157 Å, α = 109.43°, β = 99.02° and γ = 106.20° (Shahverdizadeh et al., Acta crystallographica. Section E, Structure reports online, 2012; COD 2311109). The relaxed volume is 4.3% smaller. In the measured cell, the relaxed fractional coordinates put every atom within 0.28 Å of its measured place."], "notes_on_the_results": {"notes": ["DFT reaches this structure both by itself and after a learned potential has taken the relaxation's first steps. No distortion of lower symmetry was looked for, except any that an order of spins or orbitals brings, so the crystal may be unstable against one.", "Through its 5 O, Pb shares an edge with 1 N, and a corner with 1 N. Through its 3 O, N2 shares an edge with 1 Pb, and a corner with 1 Pb. That count leaves out C and Cl.", "The strongest bonds, judged by their lengths, form chains, and the shortest contact between those is H–H at 2.22 Å. Between atoms other than H it is N–Cl at 3.04 Å.", "No moments survive from a start with parallel spins.", "The band gap is direct, at the zone-boundary point k = (0, 0.5, 0). The conduction bands are as low at a point near k = (0.13, −0.47, 0), to within 0.01 eV. Here k is in the reciprocal axes of the conventional cell."]}, "run_times": {"relaxation_and_ground_state": ["The learned potential PET-MAD, first guess at the structure, which DFT may not use (68 atoms): 49 s on 4 vCPUs (Intel Xeon).", "r²SCAN+rVV10 single point, 3 runs (68 atoms, 12 k-points): from 14 s to 28 s (spin-polarised) on 16 vCPUs (Intel Xeon), summing to 68 s.", "r²SCAN+rVV10 relaxation, 4 runs (68 atoms): from 20 s (12 k-points, 2 steps) to 1.8 min (12 k-points, 19 steps) on 16 vCPUs (Intel Xeon), summing to 3.9 min.", "r²SCAN+rVV10 single point with band energies, 2 runs (68 atoms, 12 k-points): 31 s (bands at 22 k-points) and 43 s (bands at 70 k-points) on 16 vCPUs (Intel Xeon).", "r²SCAN+rVV10+SOC single point with band energies (68 atoms, 12 k-points, bands at 15 k-points): 64 s on 16 vCPUs (Intel Xeon).", "Together these used 2.0 vCPU-hours."]}}